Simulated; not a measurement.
{"formula": "Nb3Sn", "space_group": "Pm-3n", "property": "magnetic order and moments", "units": {"net spin moment": "μB per formula unit"}, "notes": ["The measured volume is a single paper's, mostly at room temperature, and other papers' can differ from it by 1 or 2%.", "A ground state's magnetic order is among collinear orders.", "A ground state's net spin moment is of the spins alone.", "A hybrid's magnetic order is among a few collinear orders from r²SCAN's search.", "The starting structure is a measured one from the Crystallography Open Database, with 8 atoms in the primitive cell.", "Each ground state has the lowest of a few collinear magnetic orders, which needn't be the real crystal's.", "A method without structure_from relaxed the crystal itself. Its time sums all of its runs on this crystal, with any search of magnetic orders. A method with structure_from starts from that ground state, whose runs its time leaves out, and so does one with relaxed_again_from, which then relaxes the crystal by its own method. Runs on elements and free atoms, which many crystals share, are mostly left out too. Machines differ, so like runs' times can differ severalfold. K-points are counted before symmetry."], "calculated": {"the local density approximation": [{"method": "LDA", "program": "our DFT code", "values": {"magnetic order": "none", "net spin moment": 0.0}, "volume_above_measured_percent": -3.8, "vCPU_hours": 0.24, "longest_run": "Our DFT code, LDA single point (16 atoms, 128 k-points, spin-polarised, light settings): 42 s on 4 vCPUs (Intel Xeon)"}], "GGAs": [{"method": "AM05", "program": "VASP 6.6.1", "values": {"magnetic order": "none", "net spin moment": 0.0}, "volume_above_measured_percent": -2.1}, {"method": "BLYP", "program": "our DFT code", "values": {"magnetic order": "none", "net spin moment": 0.0}, "volume_above_measured_percent": 6.0, "vCPU_hours": 0.28, "longest_run": "Our DFT code, BLYP relaxation (8 atoms, 256 k-points, 6 steps): 37 s on 4 vCPUs (Intel Xeon)"}, {"method": "PBE", "program": "VASP 6.6.1", "values": {"magnetic order": "none", "net spin moment": 0.0}, "volume_above_measured_percent": 1.6}, {"method": "PBE", "program": "our DFT code", "values": {"magnetic order": "none", "net spin moment": 0.0}, "volume_above_measured_percent": 1.7, "vCPU_hours": 0.22, "longest_run": "Our DFT code, PBE single point (16 atoms, 128 k-points, spin-polarised, light settings): 39 s on 4 vCPUs (AMD EPYC)"}, {"method": "PBEsol", "program": "our DFT code", "values": {"magnetic order": "none", "net spin moment": 0.0}, "volume_above_measured_percent": -1.7, "vCPU_hours": 0.3, "longest_run": "Our DFT code, PBEsol single point (16 atoms, 128 k-points, spin-polarised, light settings): 69 s on 4 vCPUs (Intel Xeon)"}, {"method": "PBEsol", "program": "VASP 6.6.1", "values": {"magnetic order": "none", "net spin moment": 0.0}, "volume_above_measured_percent": -1.8}, {"method": "revPBE", "program": "our DFT code", "values": {"magnetic order": "none", "net spin moment": 0.0}, "volume_above_measured_percent": 3.0, "vCPU_hours": 0.32, "longest_run": "Our DFT code, revPBE single point (16 atoms, 128 k-points, spin-polarised, light settings): 85 s on 4 vCPUs (Intel Xeon)"}, {"method": "RPBE", "program": "our DFT code", "values": {"magnetic order": "none", "net spin moment": 0.0}, "volume_above_measured_percent": 3.5, "vCPU_hours": 0.34, "longest_run": "Our DFT code, RPBE single point (16 atoms, 128 k-points, spin-polarised, light settings): 74 s on 4 vCPUs (Intel Xeon)"}], "GGAs with dispersion forces": [{"method": "BEEF-vdW", "program": "VASP 6.6.1", "values": {"magnetic order": "none", "net spin moment": 0.0}, "volume_above_measured_percent": 2.1}, {"method": "optB86b-vdW", "program": "VASP 6.6.1", "values": {"magnetic order": "none", "net spin moment": 0.0}, "volume_above_measured_percent": -0.3}, {"method": "optB88-vdW", "program": "VASP 6.6.1", "values": {"magnetic order": "none", "net spin moment": 0.0}, "volume_above_measured_percent": 1.3}, {"method": "PBE+D3", "program": "our DFT code", "values": {"magnetic order": "none", "net spin moment": 0.0}, "volume_above_measured_percent": -1.9, "vCPU_hours": 0.22, "longest_run": "Our DFT code, PBE+D3 single point (16 atoms, 128 k-points, spin-polarised, light settings): 36 s on 4 vCPUs (AMD EPYC)"}, {"method": "rev-vdW-DF2", "program": "VASP 6.6.1", "values": {"magnetic order": "none", "net spin moment": 0.0}, "volume_above_measured_percent": 0.0}, {"method": "revPBE+D3", "program": "our DFT code", "values": {"magnetic order": "none", "net spin moment": 0.0}, "volume_above_measured_percent": -3.8, "vCPU_hours": 0.21, "longest_run": "Our DFT code, revPBE+D3 single point (16 atoms, 128 k-points, spin-polarised, light settings): 45 s on 4 vCPUs (Intel Xeon)"}, {"method": "rVV10", "program": "VASP 6.6.1", "values": {"magnetic order": "none", "net spin moment": 0.0}, "volume_above_measured_percent": 3.7}, {"method": "vdW-DF-cx", "program": "VASP 6.6.1", "values": {"magnetic order": "none", "net spin moment": 0.0}, "volume_above_measured_percent": -1.3}, {"method": "vdW-DF2", "program": "VASP 6.6.1", "values": {"magnetic order": "none", "net spin moment": 0.0}, "volume_above_measured_percent": 8.2}, {"method": "vdW-DF3-opt2", "program": "VASP 6.6.1", "values": {"magnetic order": "none", "net spin moment": 0.0}, "volume_above_measured_percent": -0.3}], "meta-GGAs": [{"method": "LAK", "program": "VASP 6.6.1", "qualified_as": {"magnetic order": "with moments that are too faint to trust"}, "values": {"magnetic order": "ferromagnetic", "net spin moment": 0.6}, "volume_above_measured_percent": 5.5}, {"method": "MS2", "program": "VASP 6.6.1", "values": {"magnetic order": "none", "net spin moment": 0.0}, "volume_above_measured_percent": -0.7}, {"method": "r²SCAN", "program": "our DFT code", "qualified_as": {"magnetic order": "undecided"}, "values": {"magnetic order": "ferromagnetic", "net spin moment": 0.52}, "volume_above_measured_percent": 0.9, "vCPU_hours": 0.55, "longest_run": "Our DFT code, r²SCAN single point (16 atoms, 128 k-points, spin-polarised, light settings): 70 s on 4 vCPUs (AMD EPYC)"}, {"method": "r²SCAN", "program": "VASP 6.6.1", "qualified_as": {"magnetic order": "undecided"}, "values": {"magnetic order": "ferromagnetic", "net spin moment": 0.52}, "volume_above_measured_percent": 0.9}, {"method": "r²SCAN", "program": "ABINIT 10.8.3", "qualified_as": {"magnetic order": "undecided"}, "values": {"magnetic order": "ferromagnetic", "net spin moment": 0.5}, "volume_above_measured_percent": 0.7}, {"method": "r²SCAN+D3", "program": "our DFT code", "qualified_as": {"magnetic order": "undecided"}, "values": {"magnetic order": "ferromagnetic", "net spin moment": 0.53}, "volume_above_measured_percent": -0.8, "vCPU_hours": 0.58, "longest_run": "Our DFT code, r²SCAN+D3 single point (16 atoms, 128 k-points, spin-polarised, light settings): 59 s on 4 vCPUs (AMD EPYC)"}, {"method": "r²SCAN+D4", "program": "our DFT code", "qualified_as": {"magnetic order": "undecided"}, "values": {"magnetic order": "ferromagnetic", "net spin moment": 0.52}, "volume_above_measured_percent": 0.3, "vCPU_hours": 0.58, "longest_run": "Our DFT code, r²SCAN+D4 single point (16 atoms, 128 k-points, spin-polarised, light settings): 2.0 min on 4 vCPUs (Intel Xeon)"}, {"method": "r²SCAN+rVV10", "program": "our DFT code", "qualified_as": {"magnetic order": "undecided"}, "values": {"magnetic order": "ferromagnetic", "net spin moment": 0.52}, "volume_above_measured_percent": 0.0, "vCPU_hours": 0.83, "longest_run": "Our DFT code, r²SCAN+rVV10 single point (8 atoms, 686 k-points, spin-polarised): 70 s on 4 vCPUs (Intel Xeon)"}, {"method": "SCAN", "program": "VASP 6.6.1", "qualified_as": {"magnetic order": "undecided"}, "values": {"magnetic order": "ferromagnetic", "net spin moment": 0.34}, "volume_above_measured_percent": 0.2}], "hybrid functionals": [{"method": "HSE06", "program": "our DFT code", "qualified_as": {"magnetic order": "with moments that are too faint to trust"}, "values": {"magnetic order": "ferromagnetic", "net spin moment": 0.73}, "volume_above_measured_percent": -0.4, "vCPU_hours": 2.3, "longest_run": "Our DFT code, HSE06 relaxation (8 atoms, 5×5×5 k-mesh, spin-polarised, 5 steps): 3.7 min on 16 vCPUs (Intel Xeon)"}, {"method": "HSE06", "program": "VASP 6.6.1", "qualified_as": {"magnetic order": "its energy against the other sort of order wasn't established"}, "values": {"magnetic order": "ferromagnetic", "net spin moment": 1.0}, "volume_above_measured_percent": -0.6}, {"method": "HSE06+D3", "program": "our DFT code", "qualified_as": {"magnetic order": "with moments that are too faint to trust"}, "values": {"magnetic order": "ferromagnetic", "net spin moment": 0.71}, "volume_above_measured_percent": -5.1, "vCPU_hours": 2.6, "longest_run": "Our DFT code, HSE06+D3 relaxation (8 atoms, 5×5×5 k-mesh, spin-polarised, 5 steps): 3.7 min on 16 vCPUs (Intel Xeon)"}, {"method": "HSEsol", "program": "our DFT code", "qualified_as": {"magnetic order": "with moments that are too faint to trust"}, "values": {"magnetic order": "ferromagnetic", "net spin moment": 0.71}, "volume_above_measured_percent": -2.5, "vCPU_hours": 2.0, "longest_run": "Our DFT code, HSEsol relaxation (8 atoms, 5×5×5 k-mesh, spin-polarised, 5 steps): 2.9 min on 16 vCPUs (AMD EPYC)"}, {"method": "PBE0", "program": "our DFT code", "values": {"magnetic order": "none", "net spin moment": 0.0}, "volume_above_measured_percent": -0.5, "vCPU_hours": 1.5, "longest_run": "Our DFT code, PBE0 single point (8 atoms, 5×5×5 k-mesh, spin-polarised): 1.9 min on 16 vCPUs (Intel Xeon)"}, {"method": "r²SCAN0", "program": "our DFT code", "qualified_as": {"magnetic order": "with moments that are too faint to trust"}, "values": {"magnetic order": "ferromagnetic", "net spin moment": 0.71}, "volume_above_measured_percent": -0.6, "vCPU_hours": 2.3, "longest_run": "Our DFT code, r²SCAN0 relaxation (8 atoms, 5×5×5 k-mesh, spin-polarised, 5 steps): 2.9 min on 16 vCPUs (AMD EPYC)"}, {"method": "r²SCANh", "program": "our DFT code", "qualified_as": {"magnetic order": "with moments that are too faint to trust"}, "values": {"magnetic order": "ferromagnetic", "net spin moment": 0.71}, "volume_above_measured_percent": 0.2, "vCPU_hours": 2.5, "longest_run": "Our DFT code, r²SCANh relaxation (8 atoms, 5×5×5 k-mesh, spin-polarised, 4 steps): 5.1 min on 16 vCPUs (AMD EPYC)"}]}, "without_a_value": [{"methods": ["revTPSS in VASP"], "why": "Our set-up doesn't run it."}, {"methods": ["r²SCAN-L in VASP"], "why": "Our set-up doesn't run it."}, {"methods": ["OFR2 in VASP"], "why": "It gave no result. The electrons did not reach self-consistency."}]}